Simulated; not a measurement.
{"formula": "Ti6Ga2N", "space_group": "P4/mmm", "property": "magnetic moments under pressure", "method": {"name": "r²SCAN, from cells of slightly less and more volume with the shape and atoms relaxed, at 0 K", "program": "dft", "known_error": "In our tests of r²SCAN on three strongly magnetic metals, the net moment's fall with pressure was within 12% of the measured one in two of them, but three times too small in YFe₂, and in 29 crystals whose d ln m/d ln V was 1 or more, another meta-GGA found no magnetic order in half, and typically differed by a factor of two in the rest."}, "notes": ["The remaining notes are on the crystal's structure and ground state.", "r²SCAN can give a metal moments that are too large, or that the real one lacks, and can choose the wrong order."], "structure": {"cell": {"a": 4.098, "c": 7.951}, "sites": [["Ti", "2e", 0, 0.5, 0.5], ["Ti", "2f", 0, 0.5, 0], ["Ti", "2g", 0, 0, 0.2622], ["Ga", "2h", 0.5, 0.5, 0.253], ["N", "1a", 0, 0, 0]], "relaxed_in": "r²SCAN", "starting_structure": "a calculated one, made by putting other elements into a structure from the Materials Project or the Crystallography Open Database and relaxing it with the learned potential PET-OMat"}, "values": {"log_moment_slope_with_log_volume": 2.66, "hydrostatic_bulk_modulus_GPa": 141}, "ground_state": {"method": "r²SCAN", "program": "dft", "energy_above_hull_meV_per_atom": 54, "magnetic_order": "antiferromagnetic"}, "notes_on_the_results": {"notes": ["With 2% less and more volume (steps of 0.02 in ln V), and the shape and atoms relaxed, in the same magnetic order, the pressure changes by +2.93 and −2.70 GPa, which is a bulk modulus of 141 GPa. Each 1% of volume changes a by 0.29% and c by 0.42%.", "The integral of the spin density's size, which is 0.25 μB per atom, changes by −5.23% when squeezed and by +5.41% when stretched, so d ln m/d ln V is 2.66."]}, "run_times": {"this_property": ["r²SCAN relaxation in a fixed cell, 5 runs (18 atoms, 324 k-points, spin-polarised): from 19 s (1 step) to 83 s (4 steps) on 16 vCPUs (AMD EPYC), summing to 3.9 min."]}}